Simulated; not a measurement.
{"formula": "RhPt9Cu2", "space_group": "P4/mmm", "property": "altermagnetism and spin splitting", "method": {"name": "r²SCAN", "program": "dft", "known_error": "Its classing of a given order agreed with a second analysis for all 137 antiferromagnets in our tests, so it is as sure as the calculated order and structure."}, "notes": ["In the calculated order, spins are parallel out to 10.98 Å, and opposed in 1/3 of the Rh–Rh pairs at 11.64 Å and in half at 12.27 Å. The real crystal's pattern can be another.", "The values leave out spin–orbit coupling.", "The remaining notes are on the crystal's structure and ground state.", "The magnetic orders were compared without spin–orbit coupling, which is strong on Rh, and can change which is lowest.", "r²SCAN can give a metal moments that are too large, or that the real one lacks, and can choose the wrong order."], "values": {"is_altermagnet": false, "largest_spin_moment_within_a_sphere_μB": 0.97}, "structure": {"cell": {"a": 3.881, "c": 11.639}, "sites": [["Rh", "1a", 0, 0, 0], ["Pt", "1c", 0.5, 0.5, 0], ["Pt", "2e", 0, 0.5, 0.5], ["Pt", "2h", 0.5, 0.5, 0.3358], ["Pt", "4i", 0, 0.5, 0.1698], ["Cu", "2g", 0, 0, 0.3347]], "relaxed_in": "r²SCAN", "starting_structure": "a calculated one from the Alexandria database"}, "ground_state": {"method": "r²SCAN", "program": "dft", "energy_above_hull_meV_per_atom": 4, "magnetic_order": "antiferromagnetic"}, "notes_on_the_results": {"notes": ["It isn't an altermagnet, since a translation takes one spin's atoms to the other's, which makes the two spins' bands the same at every k-point. None of the orders that were searched is one."]}}